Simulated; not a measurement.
{"formula": "RbCr3F9", "space_group": "P6/mmm", "property": "band gap", "method": {"name": "HSE06, without phonons or spin–orbit coupling", "program": "dft", "known_error": "In our tests HSE06 and r²SCAN disagreed on which magnets are half-metals, as on Co₂MnSi and Co₂FeSi, and we have no test of one spin's gap against measurement."}, "notes": ["HSE06 exaggerates a metal's splitting of the spins, and can make a half-metal of one that really has no such gap, or no moments.", "The calculation keeps the crystal's symmetry, so it could miss a gap that needs orbitals or charges to order, or atoms to pair.", "The remaining notes are on the crystal's structure and ground state.", "r²SCAN+U can choose the wrong magnetic order, or give one to a crystal that really has none."], "caution": "The crystal's structure or ground state is in some doubt; see the notes after the results.", "values": {"band_gap_eV": 0.0, "gap_of_one_spin_eV": 8.83, "sizes_of_the_largest_moments_within_atomic_spheres_μB": {"Cr": 2.72}}, "structure": {"cell": {"a": 7.393, "c": 3.939}, "sites": [["Rb", "1a", 0, 0, 0], ["Cr", "3g", 0.5, 0, 0.5], ["F", "3f", 0.5, 0, 0], ["F", "6m", 0.2024, 0.4048, 0.5]], "relaxed_in": "r²SCAN+U (U = 1 eV on Cr)", "starting_structure": "a calculated one from the Alexandria database"}, "ground_state": {"method": "r²SCAN+U", "program": "dft", "energy_above_hull_meV_per_atom": 3, "band_gap_eV": 0.0, "magnetic_order": "ferromagnetic"}, "notes_on_the_results": {"notes": ["It is a half-metal in HSE06: the minority spin has a gap of 8.83 eV, with the Fermi level about 6.3 eV above the gap's lower edge.", "In r²SCAN+U it is a half-metal too.", "The remaining notes are on the crystal's structure and ground state.", "The ground state's Fermi level lies about 0.7 eV above a gap of about 1.5 eV, with 1 electron between them for every 13 atoms.", "The crystal comes out as a metal with its U, which suits insulators: a U favours moments, and an order of charges or orbitals that would open a gap can be missed."]}, "run_times": {"this_property": ["HSE06 single point with band energies, 2 runs (13 atoms, 112 k-points, bands at 7 k-points, spin-polarised): 35 to 38 s each on 16 vCPUs (AMD EPYC).", "PBEsol+U single point, 2 runs (13 atoms, 16 k-points, spin-polarised): 6 to 7 s each on 4 vCPUs (Intel Xeon).", "PBEsol+U search for the lowest filling of the orbitals (13 atoms, 16 k-points, spin-polarised, light settings): 26 s on 4 vCPUs (Intel Xeon).", "Together these used 22 vCPU-minutes."]}}